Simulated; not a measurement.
{"formula": "C5H6Cl2GaN", "space_group": "P-1", "property": "Bader charges", "method": {"name": "r²SCAN+rVV10, with Bader's analysis of the density", "program": "our DFT code", "known_error": "In our tests on over 100 crystals, our DFT code's and VASP's mean charges of an element differed by 0.01 e in the median, and by about 0.3 e at most, in perchlorates, where our DFT code's match a calculation with all the electrons."}, "notes": ["Sites are numbered by element in the order of the structure's list, and are given only where an element's atoms differ by 0.05 e or more.", "A Bader charge is not an oxidation state: in a salt it's usually smaller, and in an alloy it also counts how the atoms share the space.", "Our own script averages the atoms' charges, and gives any maximum of the density on a bond between two like atoms of a non-metal or metalloid to those atoms.", "The remaining notes are on the crystal's structure and ground state.", "In a crystal of molecules, the gap in r²SCAN+rVV10 was typically 35 to 45% narrower than by G₀W₀ in our tests."], "values": {"mean_charges_e": {"N": -1.4, "H": 0.04, "Ga": 1.5, "C": 0.19, "Cl": -0.65}, "charges_of_unlike_sites_e": {"H1": 0.12, "H2": 0.12, "H3": 0.11, "H4": 0.1, "H5": 0.12, "H6": -0.35, "H7": 0.1, "H8": 0.12, "H9": 0.11, "H10": 0.11, "H11": 0.13, "H12": -0.35, "C1": 0.49, "C2": 0.5, "C3": 0.0, "C4": 0.49, "C5": 0.0, "C6": 0.01, "C7": -0.02, "C8": -0.02, "C9": 0.49, "C10": 0.0}, "mean_basin_volumes_Å3": {"N": 13.1, "H": 6.9, "Ga": 12.2, "C": 10.7, "Cl": 33.7}}, "structure": {"cell": {"a": 7.838, "b": 8.338, "c": 13.218, "alpha": 87.52, "beta": 74.85, "gamma": 65.47}, "sites": [["N", "2i", 0.1294, 0.081, 0.1313], ["N", "2i", 0.2349, 0.5396, 0.6608], ["H", "2i", -0.0047, 0.6804, 0.6042], ["H", "2i", 0.0369, 0.9361, 0.246], ["H", "2i", 0.1311, 0.6258, 1.0127], ["H", "2i", 0.1393, 0.8742, 0.5042], ["H", "2i", 0.2021, 0.2354, 0.0164], ["H", "2i", 0.2096, 0.2765, 0.8134], ["H", "2i", 0.3022, 0.9348, 0.7714], ["H", "2i", 0.3881, 0.7091, 0.9031], ["H", "2i", 0.3543, 0.4031, 0.3827], ["H", "2i", 0.4705, 0.8339, 0.5113], ["H", "2i", 0.4836, 0.4116, 0.7117], ["H", "2i", 0.475, 0.9436, 0.9123], ["Ga", "2i", 0.1138, 0.3803, 0.7296], ["Ga", "2i", 0.3971, 0.9684, 0.1496], ["C", "2i", 0.0074, 0.9669, 0.8102], ["C", "2i", 0.0857, 0.2011, 0.0601], ["C", "2i", 0.099, 0.722, 0.9547], ["C", "2i", 0.1389, 0.6668, 0.6043], ["C", "2i", 0.195, 0.8945, 0.8206], ["C", "2i", 0.2195, 0.7746, 0.5498], ["C", "2i", 0.2419, 0.7695, 0.8936], ["C", "2i", 0.4041, 0.7509, 0.5534], ["C", "2i", 0.4136, 0.5155, 0.6646], ["C", "2i", 0.5024, 0.6193, 0.6116], ["Cl", "2i", 0.1343, 0.226, 0.5923], ["Cl", "2i", 0.195, 0.4388, 0.2108], ["Cl", "2i", 0.35, 0.9801, 0.3212], ["Cl", "2i", 0.4817, 0.6928, 0.0962]], "relaxed_in": "r²SCAN+rVV10", "starting_structure": "a measured one from the Crystallography Open Database"}, "ground_state": {"method": "r²SCAN+rVV10", "program": "our DFT code", "energy_above_hull_meV_per_atom": 180, "magnetic_order": "none"}, "notes_on_the_results": {"notes": ["The remaining notes are on the crystal's structure and ground state.", "Its volume ends 5% smaller than in the measured structure from which it began. The calculation leaves out thermal and zero-point expansion."]}, "run_times": {"this_property": ["Our DFT code, r²SCAN+rVV10 single point with Bader charges (60 atoms, 75 k-points): 82 s on 16 vCPUs (Intel Xeon)."]}}